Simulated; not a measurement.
{"formula": "Co6Sn4B", "space_group": "P6_3/mmc", "property": "surface energy and work function", "of": {"face": "(1 0 -1 0)", "termination": "Co2Sn3, with 4 Co at 0.76 Å beneath it as cut"}, "method": {"name": "r²SCAN on a slab", "program": "dft"}, "notes": ["The cut breaks 23.1 Co–Sn (2.59 to 2.68 Å), 11.5 Co–Co (2.61 Å) and 2.9 Sn–Sn (3.04 Å) bonds per nm², for the two new faces together.", "The slab is bare and stoichiometric. A learned potential (PET-OMat) chose its cut and starting positions, from which r²SCAN relaxed it.", "The values leave out spin–orbit coupling.", "The remaining notes are on the crystal's structure and ground state.", "r²SCAN puts the magnetic metals Cr, Fe and Co too low in energy beside many of their compounds, so one that has been made can seem unstable, most of all where that element is among its competing phases. r²SCAN puts grey tin, the reference for Sn, about 0.1 eV per atom too far below white tin, the metal (against the real difference in Mehl et al., arXiv:2010.07168). So a metal's formation energy can be about 0.1 eV too high for each Sn atom, as our fit to measured intermetallics also finds, with a wide scatter. That changes its energy above the hull only where elemental Sn is a competing phase."], "caution": "Some of these results are doubtful; see the notes after them.", "structure": {"cell": {"a": 5.27, "c": 13.141}, "sites": [["Co", "12k", 0.1683, 0.3366, 0.0897], ["Sn", "2b", 0, 0, 0.25], ["Sn", "2c", "1/3", "2/3", 0.25], ["Sn", "4f", "1/3", "2/3", 0.579], ["B", "2a", 0, 0, 0]], "relaxed_in": "r²SCAN", "starting_structure": "a guess, made by putting other elements into another crystal's structure, and relaxing or resizing it with learned potentials", "slab": {"atoms": 88, "thickness_A": 18.2, "surface_cell": {"a": 5.28, "b": 13.14, "gamma": 90.0}}}, "values": {"surface_energy_J_per_m2": null, "work_function_eV": null}, "ground_state": {"method": "r²SCAN", "program": "dft", "energy_above_hull_meV_per_atom": 71, "magnetic_order": "antiferromagnetic"}, "notes_on_the_results": {"notes": ["The slab, or the cell that it's set against, may not have kept the crystal's state of spins and orbitals. So its figures are unreliable, and none is given as a value.", "The remaining notes are on the crystal's structure and ground state.", "DFT often gives a metal weak moments that the real one lacks, so this one's may not be real."], "on_the_method": {"known_error": "None applies, since it gives no value."}}, "run_times": {"this_property": ["The learned potential PET-OMat, first guess at the structure, which DFT may not use (44 atoms): 10 s on 4 vCPUs (Intel Xeon).", "The learned potential PET-OMat, screening and relaxations of candidate slabs, 3 runs (at most 96 atoms): from 54 s (1 face) to 94 s (4 faces) on 16 vCPUs, summing to 3.9 min.", "r²SCAN relaxation in a fixed cell, 5 runs (spin-polarised, cell with vacuum): from 3.2 min (44 atoms, 28 k-points, 5 steps) to 16 min (88 atoms, 21 k-points, 6 steps) on 16 vCPUs (Intel Xeon), summing to 49 min.", "r²SCAN single point, 8 runs (spin-polarised): from 4.1 min (44 atoms, 66 k-points, cell with vacuum) to 19 min (88 atoms, 44 k-points, cell with vacuum) on 16 vCPUs, summing to 60 min.", "Together these used 30 vCPU-hours.", "These runs were for 5 cuts of its faces together."]}}